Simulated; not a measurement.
{"formula": "ZnSiP2", "space_group": "I-42d", "property": "relaxed structure and ground state", "method": {"name": "BEEF-vdW", "program": "VASP 6.6.1", "in_general": "The crystal is relaxed with density functional theory in VASP, a plane-wave PAW code, using BEEF-vdW, a nonlocal van der Waals functional that was trained on molecules, solids and surfaces, with spin. DFT starts from a learned potential's guess (PET-MAD or PET-OMat) where that lies near the starting structure, and from the starting structure too where the guess goes far. A few collinear magnetic orders are tried wherever a moment survives, and the relaxation keeps the starting symmetry unless such an order lowers it. All this is at 0 K, for perfectly ordered crystals, without zero-point energy, spin–orbit coupling or a Hubbard U. VASP gives the energies, forces and stresses, and our own optimiser moves the atoms and the cell, with the stress corrected for the finite cutoff."}, "values": {"volume_Å3_per_atom": 19.42, "density_g_per_cm3": 3.32, "formation_energy_eV_per_atom": -0.342, "band_gap_eV": 1.57, "least_direct_gap_eV": 1.57, "magnetic_order": "none"}, "structure": {"cell": {"a": 5.433, "c": 10.527}, "sites": [["Zn", "4a", 0, 0, 0], ["Si", "4b", 0, 0, 0.5], ["P", "8d", 0.2699, 0.25, 0.125]], "relaxed_in": "BEEF-vdW", "starting_structure": "a calculated one from the Open Quantum Materials Database", "before_relaxation": {"space_group": "I-42d", "cell": {"a": 5.412, "c": 10.493}, "sites": [["Zn", "4a", 0, 0, 0], ["Si", "4b", 0, 0, 0.5], ["P", "8d", 0.2675, 0.25, 0.125]]}}, "notes_on_the_results": {"notes": ["Relaxed ZnSiP₂: space group I-42d, 8 atoms in the primitive cell, 19.42 Å³ per atom, 3.32 g/cm³", "Neighbours: Zn has 4 P at 2.39 Å [ZnP₄ tetrahedron]. Si has 4 P at 2.27 Å [SiP₄ tetrahedron]. P has 2 Si at 2.27 Å and 2 Zn at 2.39 Å. The shortest Zn–Zn distance is 3.78 Å, Zn–Si 3.78 Å and Si–Si 3.78 Å.", "Formation energy: −0.342 eV per atom, from hcp Zn (space group P6_3/mmc), Si (space group Fd-3m) and black P (space group Cmce; measured enthalpies start from red P or else from white P, which lies higher).", "Magnetism: no moments survive from a start with parallel spins.", "Band gap (BEEF-vdW): 1.57 eV, direct, at Γ."]}, "run_times": {"this_calculation": ["VASP, BEEF-vdW single point, 2 runs (8 atoms): 26 s (32 k-points, spin-polarised, light settings) and 31 s (147 k-points) on 16 vCPUs.", "The learned potential PET-OMat, finite-difference Hessian to precondition DFT's relaxation (8 atoms): 11 s on 4 vCPUs (AMD EPYC).", "VASP, BEEF-vdW relaxation (8 atoms, 32 k-points, 3 steps): 60 s on 16 vCPUs (AMD EPYC).", "VASP, BEEF-vdW single point with band energies (8 atoms, 75 k-points, bands at 72 k-points): 51 s on 16 vCPUs (AMD EPYC).", "Together these used 46 vCPU-minutes."]}}